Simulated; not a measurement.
{"formula": "MnN2S2", "space_group": "P-1", "property": "Bader charges", "method": {"name": "r²SCAN+rVV10, with Bader's analysis of the density", "program": "our DFT code", "known_error": "In our tests on over 100 crystals, our DFT code's and VASP's mean charges of an element differed by 0.01 e in the median, and by about 0.3 e at most, in perchlorates, where our DFT code's match a calculation with all the electrons."}, "notes": ["A Bader charge is not an oxidation state: in a salt it's usually smaller, and in an alloy it also counts how the atoms share the space.", "Our own script averages the atoms' charges, and gives any maximum of the density on a bond between two like atoms of a non-metal or metalloid to those atoms.", "The remaining notes are on the crystal's structure and ground state.", "The crystal's structure is within 0.1 Å of space group C2/m.", "Without a U, the gap in r²SCAN+rVV10 of a compound with moments on an open d shell can be several times too narrow.", "r²SCAN+rVV10 can choose the wrong magnetic order, or give one to a crystal that really has none."], "caution": "The crystal's structure or ground state is in some doubt; see the notes after the results.", "structure": {"cell": {"a": 3.358, "b": 5.767, "c": 9.61, "alpha": 88.12, "beta": 85.89, "gamma": 89.88}, "sites": [["Mn", "2i", 0.25, 0.246, 0.0006], ["N", "2i", 0.1961, 0.2359, 0.4501], ["N", "2i", 0.3038, 0.2654, 0.5528], ["S", "2i", 0.2226, 0.5771, 0.135], ["S", "2i", 0.2782, 0.9231, 0.8601]], "relaxed_in": "r²SCAN+rVV10", "starting_structure": "a calculated one from the Alexandria database"}, "values": {"mean_charges_e": {"Mn": 1.34, "N": -0.01, "S": -0.66}, "mean_basin_volumes_Å3": {"Mn": 8.9, "N": 17.1, "S": 24.8}}, "ground_state": {"method": "r²SCAN+rVV10", "program": "our DFT code", "energy_above_hull_meV_per_atom": 17, "magnetic_order": "antiferromagnetic"}, "notes_on_the_results": {"notes": ["The remaining notes are on the crystal's structure and ground state.", "The crystal's relaxation began in space group C2/m with 5 atoms in the primitive cell, and didn't keep that symmetry.", "A non-collinear magnetic order, of which none was calculated, is likely to be lower."]}, "run_times": {"this_property": ["Our DFT code, r²SCAN+rVV10 single point with Bader charges (20 atoms, 144 k-points, spin-polarised): 67 s on 16 vCPUs (AMD EPYC)."]}}